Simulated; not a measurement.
{"material": "amorphous TiO₂ on GaN", "family": "amorphous insulators on GaN and silicon carbide", "design": {"channel": "GaN", "host": "Ti", "guest": null, "share": 0.4, "nitrogen": 0}, "what": "one periodic stack of amorphous TiO₂ and GaN(0001), with two interfaces", "formula": "Ga120Ti36H18N120O81", "method": "Quenched from the melt with the learned potential PET-MAD, and partly relaxed in r²SCAN with the channel's inner planes held. The barriers use this stack's line-up, HSE06 edges for the channel, and dielectric-dependent PBE0 edges for the vibrating glass. The channel is two mirrored halves, whose backs are capped with hydrogen and face each other across a gap.", "check_against_measurements": {"summary": "Barriers for holes were compared with 18 photoemission values from three groups, mostly of simple oxides on GaN. A change of insulator within one group's values was 0.63 eV off, against 1.03 eV for predicting no change, but among the metal oxides alone it was hardly better than predicting no change. Barriers for electrons failed the same check (1.6 eV off, no better than no change), and oxynitrides, the interface's own dipole and the other properties are unchecked.", "properties": {"barrier for holes": {"bar": "missed, with an error in a change of 0.63 eV, where 0.5 was allowed and predicting no change gives 1.03", "least_change_taken_as_resolved": "0.65 eV"}}, "failed": {"barrier for electrons": "an error in a change of 1.63 eV, against a bar of 0.50 and 1.60 for predicting no change"}}, "caveats": ["The hybrid's gaps of these glasses can miss those of real films by about 2 eV either way. Silica's is 9.9 eV against a measured 8.9 (Afanas'ev and Stesmans, 2000), and MgO's barriers on GaN are 2.3 eV for holes and 0.1 for electrons, against a measured 1.2 and 2.8 (Supardan and colleagues, 2019)."], "caution": "Some of these results are doubtful; see the notes after them.", "against_photoemission": "In this design's mean, the insulator's conduction edge over the channel's valence edge is 0.48 eV above one group's measured value, and the barrier for holes is 0.53 eV above one group's measured value.", "quench_ps": 13.8, "barriers_ev": {"electrons": 0.64, "holes": 0.867}, "r2scan_gap_at_one_k_point_ev": 2.035, "largest_force_left_ev_angstrom": 0.063, "structure_from_learned_potential": {"lattice_angstrom": [[9.567, 5.524, 0.0], [-9.567, 5.524, 0.0], [0.0, 0.0, 45.682]], "sites_fractional": [["Ga", 0.9984, 0.5021, 0.613], ["Ga", 0.1625, 0.8371, 0.6142], ["Ga", 0.995, 0.0015, 0.6144], ["Ga", 0.1656, 0.3374, 0.6147], ["Ga", 0.3299, 0.6702, 0.6141], ["Ga", 0.3294, 0.1635, 0.6172], ["Ga", 0.4973, 0.5039, 0.6138], ["Ga", 0.6654, 0.8362, 0.6137], ["Ga", 0.4989, 0.0007, 0.6122], ["Ga", 0.6658, 0.3365, 0.6148], ["Ga", 0.8293, 0.6675, 0.6135], ["Ga", 0.8302, 0.1665, 0.6121], ["N", 0.1654, 0.6713, 0.5998], ["N", 0.3306, 0.0005, 0.6001], ["N", 0.1649, 0.1683, 0.6017], ["N", 0.3313, 0.5042, 0.5996], ["N", 0.4974, 0.8318, 0.5994], ["N", 0.495, 0.3331, 0.6019], ["N", 0.6642, 0.668, 0.5996], ["N", 0.8309, 0.9996, 0.5986], ["N", 0.6645, 0.1708, 0.5998], ["N", 0.8317, 0.5021, 0.5997], ["N", 0.9963, 0.8352, 0.6], ["N", 0.9989, 0.3355, 0.6], ["Ga", 0.167, 0.6677, 0.5574], ["Ga", 0.3326, 0.0002, 0.5576], ["Ga", 0.1668, 0.1669, 0.5584], ["Ga", 0.3332, 0.5008, 0.5574], ["Ga", 0.4997, 0.8324, 0.5571], ["Ga", 0.4989, 0.3328, 0.5584], ["Ga", 0.6664, 0.6669, 0.5573], ["Ga", 0.8332, 0.9993, 0.5568], ["Ga", 0.6665, 0.1676, 0.5572], ["Ga", 0.833, 0.5003, 0.5573], ["Ga", 0.9995, 0.8336, 0.5575], ["Ga", 0.0005, 0.3338, 0.5574], ["N", 0.0, 0.5, 0.5433], ["N", 0.1667, 0.8333, 0.5433], ["N", 0.0, 0.0, 0.5433], ["N", 0.1667, 0.3333, 0.5433], ["N", 0.3333, 0.6667, 0.5433], ["N", 0.3333, 0.1667, 0.5433], ["N", 0.5, 0.5, 0.5433], ["N", 0.6667, 0.8333, 0.5433], ["N", 0.5, 0.0, 0.5433], ["N", 0.6667, 0.3333, 0.5433], ["N", 0.8333, 0.6667, 0.5433], ["N", 0.8333, 0.1667, 0.5433], ["Ga", 0.0, 0.5, 0.5005], ["Ga", 0.1667, 0.8333, 0.5005], ["Ga", 0.0, 0.0, 0.5005], ["Ga", 0.1667, 0.3333, 0.5005], ["Ga", 0.3333, 0.6667, 0.5005], ["Ga", 0.3333, 0.1667, 0.5005], ["Ga", 0.5, 0.5, 0.5005], ["Ga", 0.6667, 0.8333, 0.5005], ["Ga", 0.5, 0.0, 0.5005], ["Ga", 0.6667, 0.3333, 0.5005], ["Ga", 0.8333, 0.6667, 0.5005], ["Ga", 0.8333, 0.1667, 0.5005], ["N", 0.1667, 0.6667, 0.4865], ["N", 0.3333, 1.0, 0.4865], ["N", 0.1667, 0.1667, 0.4865], ["N", 0.3333, 0.5, 0.4865], ["N", 0.5, 0.8333, 0.4865], ["N", 0.5, 0.3333, 0.4865], ["N", 0.6667, 0.6667, 0.4865], ["N", 0.8333, 1.0, 0.4865], ["N", 0.6667, 0.1667, 0.4865], ["N", 0.8333, 0.5, 0.4865], ["N", 0.0, 0.8333, 0.4865], ["N", 1.0, 0.3333, 0.4865], ["Ga", 0.1667, 0.6667, 0.4436], ["Ga", 0.3333, 1.0, 0.4436], ["Ga", 0.1667, 0.1667, 0.4436], ["Ga", 0.3333, 0.5, 0.4436], ["Ga", 0.5, 0.8333, 0.4436], ["Ga", 0.5, 0.3333, 0.4436], ["Ga", 0.6667, 0.6667, 0.4436], ["Ga", 0.8333, 1.0, 0.4436], ["Ga", 0.6667, 0.1667, 0.4436], ["Ga", 0.8333, 0.5, 0.4436], ["Ga", 0.0, 0.8333, 0.4436], ["Ga", 1.0, 0.3333, 0.4436], ["N", 0.0, 0.5, 0.4296], ["N", 0.1667, 0.8333, 0.4296], ["N", 0.0, 0.0, 0.4296], ["N", 0.1667, 0.3333, 0.4296], ["N", 0.3333, 0.6667, 0.4296], ["N", 0.3333, 0.1667, 0.4296], ["N", 0.5, 0.5, 0.4296], ["N", 0.6667, 0.8333, 0.4296], ["N", 0.5, 0.0, 0.4296], ["N", 0.6667, 0.3333, 0.4296], ["N", 0.8333, 0.6667, 0.4296], ["N", 0.8333, 0.1667, 0.4296], ["Ga", 0.0, 0.5, 0.3868], ["Ga", 0.1667, 0.8333, 0.3868], ["Ga", 0.0, 0.0, 0.3868], ["Ga", 0.1667, 0.3333, 0.3868], ["Ga", 0.3333, 0.6667, 0.3868], ["Ga", 0.3333, 0.1667, 0.3868], ["Ga", 0.5, 0.5, 0.3868], ["Ga", 0.6667, 0.8333, 0.3868], ["Ga", 0.5, 0.0, 0.3868], ["Ga", 0.6667, 0.3333, 0.3868], ["Ga", 0.8333, 0.6667, 0.3868], ["Ga", 0.8333, 0.1667, 0.3868], ["N", 0.1667, 0.6667, 0.3728], ["N", 0.3333, 1.0, 0.3728], ["N", 0.1667, 0.1667, 0.3728], ["N", 0.3333, 0.5, 0.3728], ["N", 0.5, 0.8333, 0.3728], ["N", 0.5, 0.3333, 0.3728], ["N", 0.6667, 0.6667, 0.3728], ["N", 0.8333, 1.0, 0.3728], ["N", 0.6667, 0.1667, 0.3728], ["N", 0.8333, 0.5, 0.3728], ["N", 0.0, 0.8333, 0.3728], ["N", 1.0, 0.3333, 0.3728], ["H", 0.3333, 1.0, 0.3504], ["H", 0.1667, 0.1667, 0.3504], ["H", 0.3333, 0.5, 0.3504], ["H", 0.5, 0.8333, 0.3504], ["H", 0.6667, 0.6667, 0.3504], ["H", 0.6667, 0.1667, 0.3504], ["H", 0.8333, 0.5, 0.3504], ["H", 0.0, 0.8333, 0.3504], ["H", 1.0, 0.3333, 0.3504], ["Ga", 0.0005, 0.501, 0.0015], ["Ga", 0.1671, 0.8424, 0.0003], ["Ga", 0.9999, 0.0001, 0.0013], ["Ga", 0.1701, 0.3372, 0.0005], ["Ga", 0.3352, 0.672, 0.0029], ["Ga", 0.3408, 0.1734, 0.9953], ["Ga", 0.4987, 0.5029, 0.0009], ["Ga", 0.6663, 0.8371, 0.0015], ["Ga", 0.504, 0.0049, 0.9995], ["Ga", 0.6701, 0.3362, 0.0006], ["Ga", 0.8371, 0.6717, 0.9998], ["Ga", 0.8352, 0.1689, 0.0018], ["N", 0.1665, 0.6728, 0.0133], ["N", 0.3386, 0.0079, 0.0126], ["N", 0.1719, 0.1688, 0.0118], ["N", 0.333, 0.5035, 0.0154], ["N", 0.5007, 0.8389, 0.0152], ["N", 0.5028, 0.3373, 0.0134], ["N", 0.6676, 0.6692, 0.0134], ["N", 0.8346, 0.0027, 0.0152], ["N", 0.6687, 0.1699, 0.0145], ["N", 0.8344, 0.5033, 0.0139], ["N", 0.0001, 0.836, 0.0158], ["N", 0.0027, 0.3341, 0.0151], ["Ga", 0.1664, 0.6679, 0.0568], ["Ga", 0.3345, 0.002, 0.0559], ["Ga", 0.1683, 0.1669, 0.0558], ["Ga", 0.3332, 0.5, 0.0575], ["Ga", 0.5005, 0.8348, 0.0574], ["Ga", 0.4997, 0.333, 0.0563], ["Ga", 0.6671, 0.6669, 0.0566], ["Ga", 0.8338, 0.0004, 0.0574], ["Ga", 0.6667, 0.1669, 0.057], ["Ga", 0.8331, 0.5005, 0.0568], ["Ga", 0.9998, 0.8334, 0.0574], ["Ga", 0.0006, 0.3331, 0.0573], ["N", 0.0, 0.5, 0.0709], ["N", 0.1667, 0.8333, 0.0709], ["N", 0.0, 0.0, 0.0709], ["N", 0.1667, 0.3333, 0.0709], ["N", 0.3333, 0.6667, 0.0709], ["N", 0.3333, 0.1667, 0.0709], ["N", 0.5, 0.5, 0.0709], ["N", 0.6667, 0.8333, 0.0709], ["N", 0.5, 0.0, 0.0709], ["N", 0.6667, 0.3333, 0.0709], ["N", 0.8333, 0.6667, 0.0709], ["N", 0.8333, 0.1667, 0.0709], ["Ga", 0.0, 0.5, 0.1137], ["Ga", 0.1667, 0.8333, 0.1137], ["Ga", 0.0, 0.0, 0.1137], ["Ga", 0.1667, 0.3333, 0.1137], ["Ga", 0.3333, 0.6667, 0.1137], ["Ga", 0.3333, 0.1667, 0.1137], ["Ga", 0.5, 0.5, 0.1137], ["Ga", 0.6667, 0.8333, 0.1137], ["Ga", 0.5, 0.0, 0.1137], ["Ga", 0.6667, 0.3333, 0.1137], ["Ga", 0.8333, 0.6667, 0.1137], ["Ga", 0.8333, 0.1667, 0.1137], ["N", 0.1667, 0.6667, 0.1277], ["N", 0.3333, 1.0, 0.1277], ["N", 0.1667, 0.1667, 0.1277], ["N", 0.3333, 0.5, 0.1277], ["N", 0.5, 0.8333, 0.1277], ["N", 0.5, 0.3333, 0.1277], ["N", 0.6667, 0.6667, 0.1277], ["N", 0.8333, 1.0, 0.1277], ["N", 0.6667, 0.1667, 0.1277], ["N", 0.8333, 0.5, 0.1277], ["N", 0.0, 0.8333, 0.1277], ["N", 1.0, 0.3333, 0.1277], ["Ga", 0.1667, 0.6667, 0.1706], ["Ga", 0.3333, 1.0, 0.1706], ["Ga", 0.1667, 0.1667, 0.1706], ["Ga", 0.3333, 0.5, 0.1706], ["Ga", 0.5, 0.8333, 0.1706], ["Ga", 0.5, 0.3333, 0.1706], ["Ga", 0.6667, 0.6667, 0.1706], ["Ga", 0.8333, 1.0, 0.1706], ["Ga", 0.6667, 0.1667, 0.1706], ["Ga", 0.8333, 0.5, 0.1706], ["Ga", 0.0, 0.8333, 0.1706], ["Ga", 1.0, 0.3333, 0.1706], ["N", 0.0, 0.5, 0.1846], ["N", 0.1667, 0.8333, 0.1846], ["N", 0.0, 0.0, 0.1846], ["N", 0.1667, 0.3333, 0.1846], ["N", 0.3333, 0.6667, 0.1846], ["N", 0.3333, 0.1667, 0.1846], ["N", 0.5, 0.5, 0.1846], ["N", 0.6667, 0.8333, 0.1846], ["N", 0.5, 0.0, 0.1846], ["N", 0.6667, 0.3333, 0.1846], ["N", 0.8333, 0.6667, 0.1846], ["N", 0.8333, 0.1667, 0.1846], ["Ga", 0.0, 0.5, 0.2274], ["Ga", 0.1667, 0.8333, 0.2274], ["Ga", 0.0, 0.0, 0.2274], ["Ga", 0.1667, 0.3333, 0.2274], ["Ga", 0.3333, 0.6667, 0.2274], ["Ga", 0.3333, 0.1667, 0.2274], ["Ga", 0.5, 0.5, 0.2274], ["Ga", 0.6667, 0.8333, 0.2274], ["Ga", 0.5, 0.0, 0.2274], ["Ga", 0.6667, 0.3333, 0.2274], ["Ga", 0.8333, 0.6667, 0.2274], ["Ga", 0.8333, 0.1667, 0.2274], ["N", 0.1667, 0.6667, 0.2414], ["N", 0.3333, 1.0, 0.2414], ["N", 0.1667, 0.1667, 0.2414], ["N", 0.3333, 0.5, 0.2414], ["N", 0.5, 0.8333, 0.2414], ["N", 0.5, 0.3333, 0.2414], ["N", 0.6667, 0.6667, 0.2414], ["N", 0.8333, 1.0, 0.2414], ["N", 0.6667, 0.1667, 0.2414], ["N", 0.8333, 0.5, 0.2414], ["N", 0.0, 0.8333, 0.2414], ["N", 1.0, 0.3333, 0.2414], ["H", 0.3333, 1.0, 0.2638], ["H", 0.1667, 0.1667, 0.2638], ["H", 0.3333, 0.5, 0.2638], ["H", 0.5, 0.8333, 0.2638], ["H", 0.6667, 0.6667, 0.2638], ["H", 0.6667, 0.1667, 0.2638], ["H", 0.8333, 0.5, 0.2638], ["H", 0.0, 0.8333, 0.2638], ["H", 1.0, 0.3333, 0.2638], ["Ti", 0.4749, 0.5917, 0.8349], ["O", 0.3847, 0.4491, 0.8654], ["O", 0.4972, 0.6806, 0.918], ["O", 0.4949, 0.5435, 0.6536], ["Ti", 0.4882, 0.2158, 0.7494], ["Ti", 0.919, 0.1261, 0.7815], ["O", 0.0482, 0.2737, 0.8642], ["O", 0.4637, 0.4953, 0.9611], ["Ti", 0.4932, 0.8782, 0.6817], ["O", 0.9697, 0.9791, 0.6548], ["O", 0.5266, 0.0143, 0.9585], ["O", 0.8282, 0.9359, 0.7538], ["O", 0.2012, 0.378, 0.6537], ["O", 0.0356, 0.2947, 0.7991], ["Ti", 0.4984, 0.3246, 0.8041], ["O", 0.6693, 0.3183, 0.9593], ["O", 0.2712, 0.5051, 0.7628], ["O", 0.7777, 0.9993, 0.8056], ["O", 0.8164, 0.8331, 0.6979], ["Ti", 0.0248, 0.3567, 0.9396], ["O", 0.1787, 0.3634, 0.9598], ["O", 0.1391, 0.7859, 0.8701], ["O", 0.9292, 0.6296, 0.8204], ["O", 0.8637, 0.3022, 0.9134], ["O", 0.5878, 0.2182, 0.9084], ["O", 0.0584, 0.0652, 0.7771], ["O", 0.0116, 0.5277, 0.872], ["Ti", 0.9685, 0.8381, 0.6792], ["O", 0.3089, 0.6735, 0.6564], ["Ti", 0.6448, 0.6901, 0.6808], ["Ti", 0.0071, 0.0826, 0.8843], ["O", 0.766, 0.2667, 0.8579], ["O", 0.34, 0.8847, 0.6961], ["O", 0.6614, 0.0022, 0.916], ["Ti", 0.6828, 0.1626, 0.9356], ["O", 0.5279, 0.2414, 0.8369], ["O", 0.0127, 0.5288, 0.6529], ["Ti", 0.5403, 0.3265, 0.934], ["O", 0.569, 0.6732, 0.7554], ["O", 0.3463, 0.8083, 0.9118], ["O", 0.1944, 0.1635, 0.8708], ["O", 0.1709, 0.5036, 0.9157], ["O", 0.5499, 0.5075, 0.8161], ["Ti", 0.3346, 0.5143, 0.6745], ["Ti", 0.2321, 0.3258, 0.847], ["Ti", 0.1576, 0.4875, 0.7913], ["O", 0.9577, 0.9725, 0.9614], ["O", 0.9634, 0.6599, 0.6946], ["Ti", 0.2033, 0.0633, 0.7984], ["O", 0.6023, 0.1613, 0.7342], ["O", 0.0152, 0.5118, 0.7666], ["O", 0.1147, 0.8752, 0.7809], ["O", 0.8657, 0.6926, 0.9603], ["O", 0.8315, 0.3959, 0.7111], ["O", 0.6598, 0.8656, 0.9619], ["Ti", 0.2043, 0.9884, 0.8716], ["O", 0.5849, 0.9975, 0.8515], ["Ti", 0.2862, 0.0255, 0.6897], ["Ti", 0.6904, 0.807, 0.7793], ["Ti", 0.9551, 0.864, 0.7603], ["O", 0.3811, 0.0478, 0.8778], ["Ti", 0.499, 0.8462, 0.9332], ["O", 0.6569, 0.5393, 0.6993], ["O", 0.814, 0.6555, 0.8767], ["O", 0.0608, 0.9482, 0.9008], ["O", 0.3782, 0.1214, 0.7824], ["O", 0.5069, 0.9793, 0.651], ["O", 0.1565, 0.9753, 0.8331], ["O", 0.3173, 0.1228, 0.6563], ["O", 0.8095, 0.6665, 0.6543], ["Ti", 0.4155, 0.5012, 0.7444], ["Ti", 0.8325, 0.0285, 0.678], ["O", 0.1401, 0.5908, 0.7096], ["Ti", 0.0429, 0.679, 0.7884], ["Ti", 0.6708, 0.6661, 0.8965], ["Ti", 0.3543, 0.5418, 0.9408], ["O", 0.5924, 0.4883, 0.9125], ["O", 0.9937, 0.4633, 0.9623], ["Ti", 0.6818, 0.9144, 0.842], ["O", 0.3719, 0.1555, 0.7169], ["O", 0.8495, 0.9882, 0.8621], ["Ti", 0.9577, 0.6544, 0.8587], ["O", 0.2838, 0.249, 0.8158], ["O", 0.3877, 0.2189, 0.9555], ["O", 0.3601, 0.6849, 0.9621], ["O", 0.5641, 0.767, 0.8132], ["O", 0.7927, 0.8288, 0.9165], ["O", 0.6618, 0.0064, 0.6996], ["O", 0.4328, 0.3641, 0.7598], ["Ti", 0.9801, 0.5546, 0.7288], ["O", 0.0517, 0.6927, 0.9226], ["O", 0.2805, 0.4999, 0.8234], ["Ti", 0.1384, 0.6712, 0.6742], ["Ti", 0.8217, 0.9773, 0.9396], ["O", 0.1533, 0.8921, 0.9624], ["Ti", 0.1664, 0.6719, 0.9011], ["Ti", 0.9247, 0.3356, 0.8753], ["O", 0.6669, 0.8412, 0.6543], ["Ti", 0.0055, 0.827, 0.9393], ["O", 0.1021, 0.9441, 0.7055], ["O", 0.9523, 0.6899, 0.7495], ["O", 0.1331, 0.8273, 0.6551], ["O", 0.8353, 0.1673, 0.9605], ["O", 0.6857, 0.3673, 0.6544], ["O", 0.1837, 0.6643, 0.8033], ["Ti", 0.7741, 0.1932, 0.721], ["O", 0.84, 0.1931, 0.7566], ["O", 0.8258, 0.7653, 0.788], ["O", 0.4998, 0.7037, 0.6961], ["O", 0.606, 0.7246, 0.8641], ["Ti", 0.565, 0.1498, 0.8637], ["O", 0.3356, 0.4363, 0.7085], ["O", 0.9697, 0.1403, 0.9178], ["Ti", 0.776, 0.5013, 0.6805], ["O", 0.8352, 0.1421, 0.6508], ["O", 0.9162, 0.162, 0.7045], ["O", 0.6232, 0.336, 0.7791]]}, "structure_after_r2scan": {"lattice_angstrom": [[9.567, 5.524, 0.0], [-9.567, 5.524, 0.0], [0.0, 0.0, 45.682]], "sites_fractional": [["Ga", 0.9992, 0.4993, 0.6125], ["Ga", 0.1632, 0.834, 0.614], ["Ga", 0.9956, 0.9981, 0.6143], ["Ga", 0.1663, 0.3348, 0.6147], ["Ga", 0.3311, 0.6676, 0.6139], ["Ga", 0.3299, 0.1602, 0.6174], ["Ga", 0.4976, 0.5011, 0.6135], ["Ga", 0.6659, 0.8331, 0.6136], ["Ga", 0.4999, 0.9981, 0.6125], ["Ga", 0.6667, 0.3335, 0.6146], ["Ga", 0.8297, 0.6641, 0.6134], ["Ga", 0.8312, 0.1636, 0.6124], ["N", 0.1664, 0.669, 0.5997], ["N", 0.3315, 0.9979, 0.6003], ["N", 0.1657, 0.1657, 0.6019], ["N", 0.3318, 0.5018, 0.5996], ["N", 0.4986, 0.8299, 0.5994], ["N", 0.4956, 0.3304, 0.6021], ["N", 0.665, 0.6655, 0.5996], ["N", 0.8316, 0.9968, 0.5987], ["N", 0.6655, 0.1678, 0.5999], ["N", 0.8324, 0.4996, 0.5996], ["N", 0.9969, 0.8322, 0.6001], ["N", 0.9995, 0.3324, 0.6], ["Ga", 0.1673, 0.6676, 0.5573], ["Ga", 0.3328, 0.9999, 0.5577], ["Ga", 0.1669, 0.1666, 0.5584], ["Ga", 0.3331, 0.5006, 0.5573], ["Ga", 0.4998, 0.8324, 0.5571], ["Ga", 0.4988, 0.3323, 0.5584], ["Ga", 0.6666, 0.6668, 0.5573], ["Ga", 0.8333, 0.9991, 0.5569], ["Ga", 0.6666, 0.1672, 0.5573], ["Ga", 0.8331, 0.5001, 0.5572], ["Ga", 0.9996, 0.8333, 0.5575], ["Ga", 0.0005, 0.3333, 0.5573], ["N", 0.0, 0.5, 0.5433], ["N", 0.1667, 0.8333, 0.5433], ["N", 0.0, 0.0, 0.5433], ["N", 0.1667, 0.3333, 0.5433], ["N", 0.3333, 0.6667, 0.5433], ["N", 0.3333, 0.1667, 0.5433], ["N", 0.5, 0.5, 0.5433], ["N", 0.6667, 0.8333, 0.5433], ["N", 0.5, 0.0, 0.5433], ["N", 0.6667, 0.3333, 0.5433], ["N", 0.8333, 0.6667, 0.5433], ["N", 0.8333, 0.1667, 0.5433], ["Ga", 0.0, 0.5, 0.5005], ["Ga", 0.1667, 0.8333, 0.5005], ["Ga", 0.0, 0.0, 0.5005], ["Ga", 0.1667, 0.3333, 0.5005], ["Ga", 0.3333, 0.6667, 0.5005], ["Ga", 0.3333, 0.1667, 0.5005], ["Ga", 0.5, 0.5, 0.5005], ["Ga", 0.6667, 0.8333, 0.5005], ["Ga", 0.5, 0.0, 0.5005], ["Ga", 0.6667, 0.3333, 0.5005], ["Ga", 0.8333, 0.6667, 0.5005], ["Ga", 0.8333, 0.1667, 0.5005], ["N", 0.1667, 0.6667, 0.4865], ["N", 0.3333, 1.0, 0.4865], ["N", 0.1667, 0.1667, 0.4865], ["N", 0.3333, 0.5, 0.4865], ["N", 0.5, 0.8333, 0.4865], ["N", 0.5, 0.3333, 0.4865], ["N", 0.6667, 0.6667, 0.4865], ["N", 0.8333, 1.0, 0.4865], ["N", 0.6667, 0.1667, 0.4865], ["N", 0.8333, 0.5, 0.4865], ["N", 0.0, 0.8333, 0.4865], ["N", 1.0, 0.3333, 0.4865], ["Ga", 0.1667, 0.6667, 0.4436], ["Ga", 0.3333, 1.0, 0.4436], ["Ga", 0.1667, 0.1667, 0.4436], ["Ga", 0.3333, 0.5, 0.4436], ["Ga", 0.5, 0.8333, 0.4436], ["Ga", 0.5, 0.3333, 0.4436], ["Ga", 0.6667, 0.6667, 0.4436], ["Ga", 0.8333, 1.0, 0.4436], ["Ga", 0.6667, 0.1667, 0.4436], ["Ga", 0.8333, 0.5, 0.4436], ["Ga", 0.0, 0.8333, 0.4436], ["Ga", 1.0, 0.3333, 0.4436], ["N", 0.0, 0.5, 0.4296], ["N", 0.1667, 0.8333, 0.4296], ["N", 0.0, 0.0, 0.4296], ["N", 0.1667, 0.3333, 0.4296], ["N", 0.3333, 0.6667, 0.4296], ["N", 0.3333, 0.1667, 0.4296], ["N", 0.5, 0.5, 0.4296], ["N", 0.6667, 0.8333, 0.4296], ["N", 0.5, 0.0, 0.4296], ["N", 0.6667, 0.3333, 0.4296], ["N", 0.8333, 0.6667, 0.4296], ["N", 0.8333, 0.1667, 0.4296], ["Ga", 0.0, 0.5, 0.3868], ["Ga", 0.1667, 0.8333, 0.3868], ["Ga", 0.0, 0.0, 0.3868], ["Ga", 0.1667, 0.3333, 0.3868], ["Ga", 0.3333, 0.6667, 0.3868], ["Ga", 0.3333, 0.1667, 0.3868], ["Ga", 0.5, 0.5, 0.3868], ["Ga", 0.6667, 0.8333, 0.3868], ["Ga", 0.5, 0.0, 0.3868], ["Ga", 0.6667, 0.3333, 0.3868], ["Ga", 0.8333, 0.6667, 0.3868], ["Ga", 0.8333, 0.1667, 0.3868], ["N", 0.1667, 0.6667, 0.3728], ["N", 0.3333, 1.0, 0.3728], ["N", 0.1667, 0.1667, 0.3728], ["N", 0.3333, 0.5, 0.3728], ["N", 0.5, 0.8333, 0.3728], ["N", 0.5, 0.3333, 0.3728], ["N", 0.6667, 0.6667, 0.3728], ["N", 0.8333, 1.0, 0.3728], ["N", 0.6667, 0.1667, 0.3728], ["N", 0.8333, 0.5, 0.3728], ["N", 0.0, 0.8333, 0.3728], ["N", 1.0, 0.3333, 0.3728], ["H", 0.3333, 1.0, 0.3504], ["H", 0.1667, 0.1667, 0.3504], ["H", 0.3333, 0.5, 0.3504], ["H", 0.5, 0.8333, 0.3504], ["H", 0.6667, 0.6667, 0.3504], ["H", 0.6667, 0.1667, 0.3504], ["H", 0.8333, 0.5, 0.3504], ["H", 0.0, 0.8333, 0.3504], ["H", 1.0, 0.3333, 0.3504], ["Ga", 0.0005, 0.4993, 0.0018], ["Ga", 0.1671, 0.8395, 0.0002], ["Ga", 0.9992, 0.9966, 0.0005], ["Ga", 0.1698, 0.3344, 0.0008], ["Ga", 0.3355, 0.669, 0.0026], ["Ga", 0.3406, 0.1707, 0.9954], ["Ga", 0.4985, 0.5, 0.001], ["Ga", 0.6663, 0.8342, 0.0014], ["Ga", 0.5037, 0.0015, 0.9992], ["Ga", 0.6698, 0.3327, 0.0001], ["Ga", 0.8369, 0.6686, 0.9998], ["Ga", 0.8355, 0.1661, 0.0017], ["N", 0.1674, 0.6705, 0.0134], ["N", 0.3387, 0.0053, 0.0126], ["N", 0.1713, 0.1656, 0.0118], ["N", 0.333, 0.5012, 0.0155], ["N", 0.5009, 0.8362, 0.0151], ["N", 0.5032, 0.3344, 0.0133], ["N", 0.6678, 0.6667, 0.0135], ["N", 0.8348, 1.0, 0.015], ["N", 0.6687, 0.1669, 0.0143], ["N", 0.8336, 0.4999, 0.014], ["N", 0.0002, 0.8336, 0.0156], ["N", 0.0025, 0.3322, 0.0152], ["Ga", 0.1666, 0.6677, 0.0568], ["Ga", 0.3346, 0.0017, 0.0558], ["Ga", 0.168, 0.1662, 0.0558], ["Ga", 0.3332, 0.4999, 0.0576], ["Ga", 0.5005, 0.8346, 0.0573], ["Ga", 0.5, 0.3327, 0.0562], ["Ga", 0.6671, 0.6666, 0.0565], ["Ga", 0.8338, 0.0001, 0.0572], ["Ga", 0.6666, 0.1665, 0.0569], ["Ga", 0.8327, 0.5, 0.0568], ["Ga", 0.9998, 0.8332, 0.0573], ["Ga", 0.0004, 0.3328, 0.0574], ["N", 0.0, 0.5, 0.0709], ["N", 0.1667, 0.8333, 0.0709], ["N", 0.0, 0.0, 0.0709], ["N", 0.1667, 0.3333, 0.0709], ["N", 0.3333, 0.6667, 0.0709], ["N", 0.3333, 0.1667, 0.0709], ["N", 0.5, 0.5, 0.0709], ["N", 0.6667, 0.8333, 0.0709], ["N", 0.5, 0.0, 0.0709], ["N", 0.6667, 0.3333, 0.0709], ["N", 0.8333, 0.6667, 0.0709], ["N", 0.8333, 0.1667, 0.0709], ["Ga", 0.0, 0.5, 0.1137], ["Ga", 0.1667, 0.8333, 0.1137], ["Ga", 0.0, 0.0, 0.1137], ["Ga", 0.1667, 0.3333, 0.1137], ["Ga", 0.3333, 0.6667, 0.1137], ["Ga", 0.3333, 0.1667, 0.1137], ["Ga", 0.5, 0.5, 0.1137], ["Ga", 0.6667, 0.8333, 0.1137], ["Ga", 0.5, 0.0, 0.1137], ["Ga", 0.6667, 0.3333, 0.1137], ["Ga", 0.8333, 0.6667, 0.1137], ["Ga", 0.8333, 0.1667, 0.1137], ["N", 0.1667, 0.6667, 0.1277], ["N", 0.3333, 1.0, 0.1277], ["N", 0.1667, 0.1667, 0.1277], ["N", 0.3333, 0.5, 0.1277], ["N", 0.5, 0.8333, 0.1277], ["N", 0.5, 0.3333, 0.1277], ["N", 0.6667, 0.6667, 0.1277], ["N", 0.8333, 1.0, 0.1277], ["N", 0.6667, 0.1667, 0.1277], ["N", 0.8333, 0.5, 0.1277], ["N", 0.0, 0.8333, 0.1277], ["N", 1.0, 0.3333, 0.1277], ["Ga", 0.1667, 0.6667, 0.1706], ["Ga", 0.3333, 1.0, 0.1706], ["Ga", 0.1667, 0.1667, 0.1706], ["Ga", 0.3333, 0.5, 0.1706], ["Ga", 0.5, 0.8333, 0.1706], ["Ga", 0.5, 0.3333, 0.1706], ["Ga", 0.6667, 0.6667, 0.1706], ["Ga", 0.8333, 1.0, 0.1706], ["Ga", 0.6667, 0.1667, 0.1706], ["Ga", 0.8333, 0.5, 0.1706], ["Ga", 0.0, 0.8333, 0.1706], ["Ga", 1.0, 0.3333, 0.1706], ["N", 0.0, 0.5, 0.1846], ["N", 0.1667, 0.8333, 0.1846], ["N", 0.0, 0.0, 0.1846], ["N", 0.1667, 0.3333, 0.1846], ["N", 0.3333, 0.6667, 0.1846], ["N", 0.3333, 0.1667, 0.1846], ["N", 0.5, 0.5, 0.1846], ["N", 0.6667, 0.8333, 0.1846], ["N", 0.5, 0.0, 0.1846], ["N", 0.6667, 0.3333, 0.1846], ["N", 0.8333, 0.6667, 0.1846], ["N", 0.8333, 0.1667, 0.1846], ["Ga", 0.0, 0.5, 0.2274], ["Ga", 0.1667, 0.8333, 0.2274], ["Ga", 0.0, 0.0, 0.2274], ["Ga", 0.1667, 0.3333, 0.2274], ["Ga", 0.3333, 0.6667, 0.2274], ["Ga", 0.3333, 0.1667, 0.2274], ["Ga", 0.5, 0.5, 0.2274], ["Ga", 0.6667, 0.8333, 0.2274], ["Ga", 0.5, 0.0, 0.2274], ["Ga", 0.6667, 0.3333, 0.2274], ["Ga", 0.8333, 0.6667, 0.2274], ["Ga", 0.8333, 0.1667, 0.2274], ["N", 0.1667, 0.6667, 0.2414], ["N", 0.3333, 1.0, 0.2414], ["N", 0.1667, 0.1667, 0.2414], ["N", 0.3333, 0.5, 0.2414], ["N", 0.5, 0.8333, 0.2414], ["N", 0.5, 0.3333, 0.2414], ["N", 0.6667, 0.6667, 0.2414], ["N", 0.8333, 1.0, 0.2414], ["N", 0.6667, 0.1667, 0.2414], ["N", 0.8333, 0.5, 0.2414], ["N", 0.0, 0.8333, 0.2414], ["N", 1.0, 0.3333, 0.2414], ["H", 0.3333, 1.0, 0.2638], ["H", 0.1667, 0.1667, 0.2638], ["H", 0.3333, 0.5, 0.2638], ["H", 0.5, 0.8333, 0.2638], ["H", 0.6667, 0.6667, 0.2638], ["H", 0.6667, 0.1667, 0.2638], ["H", 0.8333, 0.5, 0.2638], ["H", 0.0, 0.8333, 0.2638], ["H", 1.0, 0.3333, 0.2638], ["Ti", 0.4788, 0.5684, 0.8339], ["O", 0.3909, 0.4309, 0.8655], ["O", 0.4944, 0.6685, 0.9179], ["O", 0.4957, 0.5373, 0.6534], ["Ti", 0.4894, 0.1952, 0.749], ["Ti", 0.9205, 0.1028, 0.7796], ["O", 0.0546, 0.2556, 0.8636], ["O", 0.4586, 0.4861, 0.9617], ["Ti", 0.4924, 0.8677, 0.681], ["O", 0.9704, 0.9697, 0.6547], ["O", 0.5284, 0.0045, 0.9585], ["O", 0.8375, 0.9174, 0.7529], ["O", 0.2029, 0.3742, 0.6537], ["O", 0.0422, 0.2725, 0.7965], ["Ti", 0.5053, 0.3015, 0.804], ["O", 0.6688, 0.3069, 0.959], ["O", 0.2822, 0.4907, 0.7618], ["O", 0.7828, 0.9783, 0.8045], ["O", 0.8167, 0.8221, 0.6971], ["Ti", 0.0223, 0.3541, 0.941], ["O", 0.1737, 0.3547, 0.9604], ["O", 0.1366, 0.7644, 0.8693], ["O", 0.932, 0.6069, 0.8196], ["O", 0.8665, 0.2918, 0.9139], ["O", 0.5885, 0.201, 0.9082], ["O", 0.0654, 0.0432, 0.777], ["O", 0.0076, 0.5066, 0.8719], ["Ti", 0.9693, 0.8271, 0.6787], ["O", 0.315, 0.6718, 0.6561], ["Ti", 0.6449, 0.6796, 0.6807], ["Ti", 0.0084, 0.0633, 0.8832], ["O", 0.7698, 0.2364, 0.8589], ["O", 0.3381, 0.8714, 0.6957], ["O", 0.6621, 0.9894, 0.9161], ["Ti", 0.686, 0.1502, 0.9357], ["O", 0.5364, 0.2182, 0.8368], ["O", 0.0183, 0.5221, 0.6524], ["Ti", 0.5383, 0.3074, 0.9332], ["O", 0.5802, 0.6525, 0.7543], ["O", 0.3432, 0.7942, 0.9121], ["O", 0.2002, 0.1447, 0.8714], ["O", 0.169, 0.4911, 0.9158], ["O", 0.5564, 0.4839, 0.8163], ["Ti", 0.3368, 0.5073, 0.6749], ["Ti", 0.2391, 0.3056, 0.847], ["Ti", 0.1627, 0.4644, 0.7897], ["O", 0.9573, 0.9617, 0.9609], ["O", 0.9652, 0.6473, 0.6945], ["Ti", 0.2086, 0.0423, 0.7984], ["O", 0.6014, 0.1425, 0.7329], ["O", 0.024, 0.4927, 0.7655], ["O", 0.1242, 0.8536, 0.7813], ["O", 0.864, 0.6807, 0.9603], ["O", 0.8346, 0.382, 0.7107], ["O", 0.6598, 0.8539, 0.9616], ["Ti", 0.2053, 0.9687, 0.8714], ["O", 0.5848, 0.9704, 0.8507], ["Ti", 0.2843, 0.0125, 0.6893], ["Ti", 0.698, 0.7872, 0.7783], ["Ti", 0.9652, 0.8466, 0.7602], ["O", 0.3824, 0.0228, 0.8773], ["Ti", 0.4966, 0.8339, 0.9333], ["O", 0.658, 0.5297, 0.6991], ["O", 0.8103, 0.6323, 0.8764], ["O", 0.0599, 0.9287, 0.9004], ["O", 0.3841, 0.1001, 0.7824], ["O", 0.5087, 0.9759, 0.6515], ["O", 0.1538, 0.9552, 0.8334], ["O", 0.3158, 0.1139, 0.6564], ["O", 0.8121, 0.6574, 0.6543], ["Ti", 0.4243, 0.4819, 0.7435], ["Ti", 0.8336, 0.017, 0.6772], ["O", 0.1449, 0.5776, 0.7084], ["Ti", 0.051, 0.6577, 0.7881], ["Ti", 0.6694, 0.6459, 0.8959], ["Ti", 0.3527, 0.5318, 0.9406], ["O", 0.5875, 0.471, 0.9133], ["O", 0.9931, 0.4644, 0.9626], ["Ti", 0.6848, 0.8913, 0.8408], ["O", 0.3687, 0.1381, 0.7173], ["O", 0.8527, 0.9638, 0.861], ["Ti", 0.9549, 0.6324, 0.8579], ["O", 0.2912, 0.2264, 0.8162], ["O", 0.3871, 0.2073, 0.9556], ["O", 0.3596, 0.6767, 0.962], ["O", 0.5721, 0.744, 0.8121], ["O", 0.7912, 0.8081, 0.9163], ["O", 0.6646, 0.9931, 0.6993], ["O", 0.4372, 0.3434, 0.7598], ["Ti", 0.9855, 0.5387, 0.728], ["O", 0.0485, 0.6777, 0.9221], ["O", 0.2868, 0.4748, 0.8223], ["Ti", 0.142, 0.6634, 0.6738], ["Ti", 0.8195, 0.958, 0.9381], ["O", 0.1534, 0.8786, 0.9617], ["Ti", 0.1644, 0.6579, 0.9007], ["Ti", 0.9293, 0.3149, 0.8758], ["O", 0.6675, 0.8331, 0.6542], ["Ti", 0.0048, 0.8116, 0.9389], ["O", 0.1013, 0.9286, 0.7058], ["O", 0.9608, 0.6731, 0.7495], ["O", 0.1333, 0.82, 0.6551], ["O", 0.8399, 0.1636, 0.9607], ["O", 0.6902, 0.3603, 0.6542], ["O", 0.188, 0.6384, 0.8038], ["Ti", 0.776, 0.1762, 0.7203], ["O", 0.8337, 0.168, 0.7566], ["O", 0.8343, 0.7482, 0.7878], ["O", 0.4992, 0.6937, 0.696], ["O", 0.6064, 0.7046, 0.8636], ["Ti", 0.5668, 0.1232, 0.8637], ["O", 0.345, 0.4226, 0.7076], ["O", 0.9595, 0.1163, 0.9156], ["Ti", 0.7783, 0.4914, 0.6807], ["O", 0.8363, 0.1345, 0.651], ["O", 0.9192, 0.1492, 0.7045], ["O", 0.6286, 0.3148, 0.7787]]}, "definitions": "The barrier for holes is the channel's valence edge less the insulator's, and that for electrons is the insulator's conduction edge less the channel's. By our own rule, the glass's valence edge passes over one filled level for every 20 anions, which in oxides usually puts it 0.2 to 0.7 eV under the highest, and with nitrogen can put it further. Its conduction edge passes over up to as many empty levels that are spread over fewer than ten atoms.", "notes_on_the_results": {"known_limit": "Against 12 measured cases on GaN and SiC, ten of this method's conduction edges were within about 0.8 eV, as often high as low. MgO's was about 3 eV too low, and that of an oxide of Al and Ti 1.5 eV too high. So a change in the barrier for electrons between insulators was no better than predicting none. "}, "run_times": ["r²SCAN and HSE06 on the channel's crystal (4 atoms): 11 s on 16 vCPUs (Intel Xeon).", "melt, quench and vibrations of the glass with PET-MAD, 6 runs (105 atoms): 1,273 to 3,228 s each on 4 vCPUs (AMD EPYC, Intel Xeon).", "r²SCAN relaxation of the glass in the DFT code, 6 runs (105 atoms): 143 to 1,404 s each on 16 vCPUs (AMD EPYC, Intel Xeon).", "levels of the glass in the DFT code, once with HSE06 and twice with dielectric-dependent PBE0, 6 runs (105 atoms): 282 to 732 s each on 16 vCPUs (AMD EPYC).", "melt and quench of the insulator on the channel with PET-MAD, 10 runs (285 atoms): 638 to 1,809 s each on 16 vCPUs (AMD EPYC, Intel Xeon).", "r²SCAN relaxation of the stack in the DFT code, 10 runs (375 atoms): 425 to 1,626 s each on 16 vCPUs (AMD EPYC, Intel Xeon)."]}